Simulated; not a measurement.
{"material": "amorphous As₉Se₉₁", "family": "selector and phase-change alloys", "design": {"base": "Se", "second": "As", "second_percent": 9, "third": null, "third_percent": 0, "fourth": null, "fourth_percent": 0}, "nominal_atomic_percent": {"As": 9.0, "Se": 91.0}, "method": "One cell of this glass, which learned potentials quenched from the melt and DFT then relaxed. One cell's values scatter about the glass's. The melts were cooled under a load, which was chosen to bring six trial glasses near their measured densities. So fast a quench leaves more disorder than a real glass has, and the composition may really crystallise or unmix. VASP then calculated the cells in r²SCAN+rVV10 at one k-point, without spin. A cell counts as relaxed if no force is over 0.15 eV/Å. A learned potential proposes how the ions follow a strain or a field, and directions in which it slides are pinned. That can leave one cell's modulus a fifth too high. The moduli are Voigt's averages, an upper bound. Neighbours are counted within 0.4 Å of the sum of their covalent radii but not across four-membered rings, and their means are over the atoms. The mean bond length averages each kind of bond's median. The formation energy is from the elements' crystals and molecules, whose runs had their own cutoff and k-meshes, with no correction. The electrons' responses are plain r²SCAN's. The spectrum is of independent electrons on a finer mesh, with the empty bands raised by HSE06's shift. Tauc's line is fitted where α is 100,000 to 400,000 per cm. The index is at 1550 nm, from that spectrum alone. The index leaves out the defects' absorption, below the Tauc gap or under 0.25 eV in r²SCAN. A nearly gapless cell's index can be a fifth from the others'.", "check_against_measurements": {"summary": "Against measurements on chalcogenide films and glasses, this method's mean error, and its root-mean-square error in a change, were: density 3% low and 4% (32 cases, and 1 with no value); Young's modulus 14% low and 20% (32 cases); index 7% high and 11% (18 cases); dielectric constant κ 4% high and 24% (8 cases, and 2 with no value); Tauc gap 22% low and 29% (27 cases). Over amorphous materials of all sorts, they were 1% high and 2% for 50 bond lengths, and 1% high and 13% for 53 coordination numbers. Between like materials the Tauc gap did no better than predicting no change. There were too few cases to judge dielectric constant κ. No formation energy or thermal conductivity was compared.", "properties": {"density": {"bar": "met", "least_change_taken_as_resolved": "10%"}, "Young's modulus": {"bar": "missed, with an error in a change of 20%, against a bar of 13% and 44% for predicting no change", "least_change_taken_as_resolved": "22%"}, "refractive index": {"bar": "missed, with an error in a change of 11%, against a bar of 3.5% and 22% for predicting no change", "least_change_taken_as_resolved": "13%"}, "mean bond length": {"bar": "missed, with an error in a change of 2.7% among films, against a bar of 2% and 22% for predicting no change", "least_change_taken_as_resolved": "4%"}, "mean coordination number": {"bar": "missed, with an error in a change of 13% (15% among films), against a bar of 10% and 69% for predicting no change", "least_change_taken_as_resolved": "17%"}}, "failed": {"Tauc gap, between like materials": "an error in a change of 29%, against a bar of 9% and 24% for predicting no change"}}, "atoms_in_the_cell": {"As": 8, "Se": 90}, "density_g_per_cm3": 4.246, "youngs_modulus_gpa": 11.927, "mean_coordination": 2.082, "mean_bond_length_angstrom": 2.372, "formation_energy_ev_per_atom": 0.058, "static_dielectric_constant": 8.027, "refractive_index": 2.643, "tauc_gap_ev": 1.523, "bulk_modulus_gpa": 10.284, "shear_modulus_gpa": 4.564, "electronic_dielectric_constant": 6.842, "hse06_gap_between_levels_at_gamma_ev": 1.733, "failures": [], "structure_from_the_learned_potential": {"cubic_cell_side_angstrom": 14.414, "positions_angstrom": {"As": [[0.254, 11.779, 6.376], [9.378, 10.101, 12.005], [5.236, 9.137, 0.966], [2.409, 3.945, 10.818], [0.366, 6.595, 12.2], [6.89, 12.315, 13.073], [3.536, 4.843, 5.688], [1.565, 2.426, 14.126]], "Se": [[9.747, 1.38, 8.518], [6.347, 7.423, 11.932], [3.494, 8.783, 13.707], [1.359, 12.952, 13.888], [9.149, 7.107, 0.597], [12.965, 11.107, 1.4], [2.526, 0.578, 2.37], [12.642, 11.171, 13.494], [11.634, 10.525, 8.973], [13.266, 5.376, 13.64], [0.999, 7.399, 1.62], [12.356, 5.913, 7.282], [11.585, 12.753, 9.662], [11.322, 12.62, 2.156], [11.746, 3.966, 4.194], [1.31, 10.238, 9.31], [6.231, 12.317, 8.008], [12.713, 9.091, 5.886], [13.589, 13.326, 13.145], [6.626, 0.339, 12.783], [5.458, 6.351, 3.163], [4.072, 8.195, 2.896], [7.057, 12.227, 1.05], [14.242, 1.993, 12.521], [0.942, 6.657, 7.444], [9.522, 8.706, 3.839], [13.109, 8.05, 11.177], [5.447, 13.388, 9.937], [0.2, 3.493, 1.376], [11.911, 2.533, 8.855], [0.318, 5.089, 10.352], [4.841, 0.756, 14.211], [6.503, 3.008, 5.067], [4.878, 5.991, 10.441], [10.207, 4.989, 1.052], [13.901, 10.534, 4.471], [13.214, 7.039, 0.909], [12.162, 6.144, 4.959], [8.382, 11.605, 8.681], [3.549, 13.321, 5.473], [4.62, 8.427, 6.474], [4.686, 9.162, 8.673], [2.079, 12.214, 10.25], [0.152, 13.759, 5.057], [7.341, 9.584, 3.782], [8.915, 14.312, 3.415], [13.317, 1.054, 7.824], [3.378, 7.674, 9.956], [6.593, 3.667, 1.09], [7.756, 9.914, 10.196], [6.626, 1.498, 6.861], [9.635, 4.229, 3.215], [1.529, 1.665, 10.906], [9.355, 5.173, 11.797], [2.574, 4.411, 13.178], [10.15, 5.212, 7.976], [1.238, 7.346, 5.267], [7.773, 9.249, 13.511], [1.101, 2.203, 3.233], [1.696, 5.278, 4.215], [5.912, 1.519, 1.738], [13.688, 13.815, 9.471], [2.26, 4.005, 7.635], [11.719, 1.868, 0.681], [5.658, 2.606, 8.665], [7.428, 11.449, 5.249], [9.532, 1.281, 14.343], [4.777, 5.124, 1.194], [10.87, 10.295, 6.729], [1.935, 0.411, 6.218], [9.668, 1.358, 5.037], [8.793, 3.023, 11.074], [6.266, 6.766, 6.423], [9.052, 7.133, 8.762], [4.225, 2.897, 4.477], [1.608, 9.407, 0.514], [2.656, 11.36, 6.45], [10.192, 1.454, 12.094], [4.862, 11.477, 1.416], [6.857, 13.461, 4.206], [9.217, 12.438, 12.616], [12.135, 0.369, 2.479], [8.22, 8.051, 6.786], [1.249, 13.097, 1.837], [7.301, 5.567, 12.93], [3.42, 1.952, 8.29], [10.19, 14.29, 6.859], [14.383, 9.971, 11.326], [4.238, 11.806, 11.166], [10.386, 8.829, 1.68]]}}, "structure_relaxed_by_dft": {"cubic_cell_side_angstrom": 14.444, "positions_angstrom": {"As": [[0.309, 11.587, 6.407], [8.999, 9.835, 11.863], [4.987, 9.136, 1.146], [2.542, 3.817, 10.815], [0.507, 6.552, 12.178], [6.829, 12.504, 13.066], [3.498, 4.439, 6.164], [1.624, 2.425, 14.121]], "Se": [[9.57, 0.789, 8.786], [6.183, 7.515, 11.433], [3.214, 8.833, 13.939], [1.307, 12.973, 13.878], [8.61, 7.13, 0.53], [12.815, 11.074, 1.459], [2.651, 0.542, 2.278], [12.512, 11.263, 13.585], [11.978, 10.309, 8.567], [13.356, 5.395, 13.611], [0.591, 7.519, 1.828], [12.958, 4.89, 7.068], [11.813, 12.409, 9.517], [11.216, 12.581, 2.338], [11.778, 4.043, 3.54], [1.429, 10.675, 9.543], [6.191, 12.453, 8.171], [12.616, 9.075, 5.315], [13.525, 13.383, 13.263], [6.913, 0.504, 12.986], [4.968, 6.552, 3.601], [3.76, 8.505, 3.145], [7.146, 11.988, 0.946], [14.301, 2.054, 12.548], [0.952, 7.845, 7.865], [9.48, 9.089, 3.507], [13.411, 8.086, 11.009], [5.581, 13.661, 10.082], [0.404, 3.535, 1.429], [11.646, 2.119, 9.325], [0.481, 5.005, 10.352], [5.075, 0.861, 14.402], [6.513, 3.617, 5.123], [4.145, 5.898, 9.048], [9.772, 5.118, 0.763], [14.203, 10.522, 4.325], [13.001, 7.116, 0.75], [12.316, 5.807, 5.03], [8.396, 11.728, 8.629], [3.498, 12.846, 5.003], [5.475, 8.559, 7.028], [4.603, 9.51, 8.931], [2.067, 12.701, 10.489], [0.217, 13.727, 5.255], [7.221, 9.732, 3.783], [8.783, 0.039, 3.51], [13.123, 1.101, 7.906], [2.923, 7.721, 9.509], [6.215, 4.157, 1.154], [8.235, 9.614, 9.536], [7.177, 2.418, 7.051], [9.526, 4.285, 2.976], [1.575, 1.545, 11.035], [9.098, 5.219, 11.678], [2.705, 4.407, 13.155], [11.039, 5.047, 8.495], [1.752, 7.51, 5.747], [6.863, 9.254, 12.907], [1.277, 2.163, 3.251], [1.437, 5.236, 5.173], [6.059, 1.889, 1.818], [13.776, 13.711, 9.251], [2.14, 3.024, 7.621], [11.815, 1.757, 0.932], [5.697, 3.034, 8.802], [7.336, 11.59, 5.224], [9.557, 1.374, 0.21], [4.238, 5.254, 1.701], [11.064, 10.468, 6.353], [2.271, 0.173, 5.949], [9.58, 1.38, 5.233], [8.845, 2.915, 11.201], [6.861, 6.672, 7.478], [10.457, 7.3, 8.239], [4.362, 2.81, 4.608], [1.352, 9.479, 0.748], [2.721, 11.274, 6.569], [10.345, 1.606, 12.4], [4.869, 11.563, 1.339], [6.711, 13.646, 4.26], [9.092, 12.195, 12.315], [12.116, 0.251, 2.729], [8.918, 7.147, 6.463], [1.312, 13.114, 1.797], [6.876, 5.557, 12.499], [3.846, 1.585, 8.456], [10.156, 14.164, 6.872], [0.03, 10.081, 11.495], [4.218, 12.294, 11.43], [9.923, 8.974, 1.21]]}}, "run_times": ["melt and quench on a learned NEP in LAMMPS, and an anneal on PET-MAD-S 1.6, 6 runs (97 to 104 atoms): 795 to 1,091 s each on 4 vCPUs (AMD EPYC, Intel Xeon).", "r²SCAN+rVV10 relaxation in VASP, 6 runs (97 to 104 atoms): 626 to 3,206 s each on 16 vCPUs (AMD EPYC, Intel Xeon).", "r²SCAN response to a field in VASP, 4 runs (98 to 104 atoms): 1,360 to 2,953 s each on 16 vCPUs (AMD EPYC, Intel Xeon).", "r²SCAN+rVV10 force constants in VASP, 4 runs (98 to 104 atoms): 493 to 861 s each on 16 vCPUs (AMD EPYC, Intel Xeon).", "r²SCAN+rVV10 elastic constants in VASP, with no result: 1,442 s on 16 vCPUs (AMD EPYC).", "HSE06 levels in VASP, 4 runs (98 to 104 atoms): 218 to 396 s each on 16 vCPUs (AMD EPYC).", "r²SCAN optical spectrum in VASP, 4 runs (98 to 104 atoms): 416 to 810 s each on 16 vCPUs (AMD EPYC, Intel Xeon).", "r²SCAN+rVV10 elastic constants in VASP, 5 runs (97 to 103 atoms): 1,001 to 1,856 s each on 16 vCPUs (AMD EPYC)."]}